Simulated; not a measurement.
{"formula": "La2Co2Zn2C", "space_group": "C2/m", "property": "electric field gradients and quadrupole couplings", "method": {"name": "r²SCAN", "program": "dft", "known_error": "In our tests on 74 crystals, none a known magnet or with a U, 83 quadrupole couplings lay typically 10% from the measured ones, but small ones can be far off, and in four salts with nearly degenerate d orbitals Fe's Mössbauer splittings were mostly 1.6 to 3 times too large."}, "notes": ["The gradients are for atoms at rest. Vzz is the tensor's principal value of largest size. A coupling is the size of eQVzz/h, for the isotope's tabulated quadrupole moment Q (Stone, IAEA, INDC(NDS)-0833, 2021).", "The gradients are those of the magnetic state, whose order, uneven filling of the orbitals or slight distortion can give a site a gradient or an asymmetry that the structure's symmetry forbids. Where it makes a site's atoms differ, the largest is given. An NQR line leaves out the hyperfine field of that order, which would split it.", "The remaining notes are on the crystal's structure and ground state.", "r²SCAN puts the magnetic metals Cr, Fe and Co too low in energy beside many of their compounds, so one that has been made can seem unstable, most of all where that element is among its competing phases.", "r²SCAN can give a metal moments that are too large, or that the real one lacks, and can choose the wrong order."], "caution": "Some of these results are doubtful; see the notes after them.", "values": {"sites": {"La": {"Vzz_1e21_V_per_m2": 4.81, "asymmetry": 0.04, "isotope": "139La", "quadrupole_coupling_size_MHz": 24.0, "highest_NQR_line_MHz": 5.14}, "Co": {"Vzz_1e21_V_per_m2": -1.92, "asymmetry": 0.63, "Vzz_axis": "at 55° to its shortest bond (to C)", "isotope": "59Co", "quadrupole_coupling_size_MHz": 19.5, "highest_NQR_line_MHz": 4.01}, "Zn": {"Vzz_1e21_V_per_m2": 4.39, "asymmetry": 0.72, "isotope": "67Zn", "quadrupole_coupling_size_MHz": 12.9, "highest_NQR_line_MHz": 3.58}, "C": {"Vzz_1e21_V_per_m2": -2.77, "asymmetry": 0.24}}}, "structure": {"cell": {"a": 11.238, "b": 4.163, "c": 7.34, "beta": 130.79}, "sites": [["La", "4i", 0.4509, 0, 0.1885], ["Co", "4i", 0.1878, 0, 0.2876], ["Zn", "4i", 0.1719, 0, 0.6085], ["C", "2a", 0, 0, 0]], "relaxed_in": "r²SCAN", "starting_structure": "a calculated one from the Alexandria database"}, "ground_state": {"method": "r²SCAN", "program": "dft", "energy_above_hull_meV_per_atom": 77, "magnetic_order": "antiferromagnetic"}, "notes_on_the_results": {"notes": ["By Löwdin's projections, Co's d orbitals hold 7.89 electrons, and dxy + dx²−y² − (dxz + dyz)/2 − dz² is −0.03, with z along the axis of Vzz. These counts move charge from anions to cations, so they compare only between sites with like neighbours, and to about 0.03 electron. A positive imbalance makes Vzz more positive, but uneven p orbitals, which aren't counted, often outweigh it.", "At La, Zn and C, a coarser mesh of k-points may change the gradient by up to a quarter, or by 0.04 × 10²¹ V/m² where it is small."]}, "run_times": {"this_property": ["r²SCAN single point with electric field gradients, 2 runs (14 atoms, spin-polarised): 66 s (384 k-points) and 97 s (810 k-points) on 16 vCPUs (AMD EPYC).", "r²SCAN single point (14 atoms, 384 k-points, spin-polarised): 99 s on 16 vCPUs (AMD EPYC).", "Together these used 70 vCPU-minutes."]}}